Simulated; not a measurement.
{"formula": "CsLiPuSe3", "space_group": "Cmcm", "property": "a calculation that gave no result", "of": {"calculation": "the phonons' Boltzmann equation", "settings": {"functional": "r2SCAN", "temperature": 300, "grain": 100}}, "method": {"name": "the phonons' Boltzmann equation, for the crystal as relaxed in r²SCAN+rVV10", "program": "dft"}, "notes": ["The remaining notes are on the crystal's structure and ground state.", "A partly filled 5f shell has several states in r²SCAN, and a calculation can end in one that is up to 0.1 eV per atom above the lowest, with another gap and another ranking of the magnetic orders.", "r²SCAN puts the filled 5f levels of plutonium too high and the empty ones too low, so the real gap may be much wider than r²SCAN's.", "The ground state's band edges weren't searched for again with spin–orbit coupling, so its gap with that may be too wide. The ground state's two gaps alone don't show whether spin–orbit coupling has inverted the bands.", "r²SCAN+rVV10 can choose the wrong magnetic order, or give one to a crystal that really has none."], "caution": "The crystal's structure or ground state is in some doubt; see the notes after the results.", "structure": {"cell": {"a": 4.259, "b": 15.264, "c": 10.925}, "sites": [["Cs", "4c", 0, 0.2594, 0.25], ["Li", "4c", 0, 0.5398, 0.25], ["Pu", "4a", 0, 0, 0], ["Se", "4c", 0, 0.9504, 0.25], ["Se", "8f", 0, 0.3825, 0.5468]], "relaxed_in": "r²SCAN+rVV10", "starting_structure": "a calculated one from the Open Quantum Materials Database"}, "ground_state": {"method": "r²SCAN+rVV10", "program": "dft", "energy_above_hull_meV_per_atom": 0, "magnetic_order": "antiferromagnetic", "kind_of_order_is_decided_in_this_method": false}, "notes_on_the_results": {"notes": ["The conductivity isn't settled, since in 1 of the first 2 pairs of displaced supercells the electrons settled with other magnetic moments than the crystal's at rest.", "The remaining notes are on the crystal's structure and ground state.", "The ground state's moments on plutonium are the spins alone, without the orbital moments that spin–orbit coupling brings. The real moments on plutonium, and their order, may be quite different, or they may vanish.", "The magnetic order is undecided, since the lowest states are too close to rank with confidence."]}, "run_times": {"this_calculation": ["Drawing of randomly displaced supercells: 2 s on 4 vCPUs (AMD EPYC).", "r²SCAN+rVV10 single point, with its SCF unconverged, 4 runs (120 atoms, 2×2×2 k-mesh, spin-polarised): 74 min to 4.9 h each on 32 vCPUs, summing to 11 h.", "r²SCAN+rVV10 single point, with its SCF unconverged, 2 runs (72 atoms, 12 k-points, spin-polarised): 77 to 79 min each on 16 vCPUs (Intel Xeon).", "r²SCAN+rVV10 single point, out of memory, 2 runs (120 atoms, 2×2×2 k-mesh, spin-polarised): 2 s each on 32 vCPUs.", "r²SCAN+rVV10 single point, 2 runs (72 atoms, 12 k-points, spin-polarised): 2.0 to 2.5 h each on 32 vCPUs.", "Together these used 520 vCPU-hours."]}}